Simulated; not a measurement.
{"formula": "GaV4Se8", "space_group": "F-43m", "property": "formation and cohesive energy", "units": {"formation energy": "eV per atom", "cohesive energy": "eV per atom"}, "notes": ["The measured volume is a single paper's, mostly at room temperature, and other papers' can differ from it by 1 or 2%.", "These energies are for 0 K, without zero-point motion, and without spin–orbit coupling unless their method names it.", "The starting structure is a measured one from the Crystallography Open Database, with 13 atoms in the primitive cell.", "Each ground state has the lowest of a few collinear magnetic orders, which needn't be the real crystal's.", "A method without structure_from relaxed the crystal itself. Its time sums all of its runs on this crystal, with any search of magnetic orders. A method with structure_from starts from that ground state, whose runs its time leaves out, and so does one with relaxed_again_from, which then relaxes the crystal by its own method. Runs on elements and free atoms, which many crystals share, are mostly left out too. Machines differ, so like runs' times can differ severalfold. K-points are counted before symmetry."], "notes_on_several_methods": [{"methods": ["AM05", "BLYP", "PBE", "PBEsol", "revPBE", "RPBE", "BEEF-vdW", "optB86b-vdW", "optB88-vdW", "PBE+D3", "rev-vdW-DF2", "revPBE+D3", "rVV10", "vdW-DF-cx", "vdW-DF2", "vdW-DF3-opt2", "LAK", "MS2", "revTPSS", "r²SCAN", "r²SCAN+D3", "r²SCAN+D4", "r²SCAN+rVV10", "SCAN"], "note": "The ground state's runs didn't search the filling of the open d or f shell, so a state of lower energy, perhaps with a gap, may have been missed."}], "calculated": {"the local density approximation": [{"method": "LDA", "program": "our DFT code", "notes": ["Its PAW files were made for PBE, and in tests two programs' LDA formation energies typically differed by 0.01 eV per atom, and by 0.02 in oxides."], "values": {"formation energy": -0.755}, "volume_above_measured_percent": -7.0, "magnetic_order": "none", "vCPU_hours": 0.54, "longest_run": "Our DFT code, LDA single point (13 atoms, 7×7×7 k-mesh, spin-polarised): 48 s on 4 vCPUs (AMD EPYC)"}], "GGAs": [{"method": "AM05", "program": "VASP 6.6.1", "values": {"formation energy": -0.726}, "volume_above_measured_percent": -3.8, "magnetic_order": "ferromagnetic, undecided"}, {"method": "BLYP", "program": "our DFT code", "values": {"formation energy": -0.712}, "volume_above_measured_percent": 11.1, "magnetic_order": "ferromagnetic", "vCPU_hours": 1.5, "longest_run": "Our DFT code, BLYP relaxation (26 atoms, 216 k-points, spin-polarised, 5 steps): 2.1 min on 16 vCPUs (Intel Xeon)"}, {"method": "PBE", "program": "VASP 6.6.1", "values": {"formation energy": -0.735}, "volume_above_measured_percent": 3.1, "magnetic_order": "ferromagnetic"}, {"method": "PBE", "program": "our DFT code", "values": {"formation energy": -0.737}, "volume_above_measured_percent": 3.0, "magnetic_order": "ferromagnetic", "vCPU_hours": 1.1, "longest_run": "Our DFT code, PBE single point (26 atoms, 216 k-points, spin-polarised): 65 s on 16 vCPUs (AMD EPYC)"}, {"method": "PBEsol", "program": "our DFT code", "values": {"formation energy": -0.75}, "volume_above_measured_percent": -2.5, "magnetic_order": "ferromagnetic", "vCPU_hours": 3.8, "longest_run": "Our DFT code, PBEsol relaxation (26 atoms, 72 k-points, spin-polarised, 6 steps): 7.1 min on 16 vCPUs (AMD EPYC)"}, {"method": "PBEsol", "program": "VASP 6.6.1", "values": {"formation energy": -0.747}, "volume_above_measured_percent": -2.4, "magnetic_order": "ferromagnetic"}, {"method": "revPBE", "program": "our DFT code", "values": {"formation energy": -0.686}, "volume_above_measured_percent": 5.9, "magnetic_order": "ferromagnetic", "vCPU_hours": 1.5, "longest_run": "Our DFT code, revPBE single point (13 atoms, 5×5×5 k-mesh, spin-polarised, light settings): 99 s on 16 vCPUs (AMD EPYC)"}, {"method": "RPBE", "program": "our DFT code", "values": {"formation energy": -0.672}, "volume_above_measured_percent": 7.0, "magnetic_order": "ferromagnetic", "vCPU_hours": 0.98, "longest_run": "Our DFT code, RPBE single point (13 atoms, 5×5×5 k-mesh, spin-polarised, light settings): 52 s on 4 vCPUs (AMD EPYC)"}], "GGAs with dispersion forces": [{"method": "BEEF-vdW", "program": "VASP 6.6.1", "values": {"formation energy": -0.718}, "volume_above_measured_percent": 5.3, "magnetic_order": "ferromagnetic"}, {"method": "optB86b-vdW", "program": "VASP 6.6.1", "values": {"formation energy": -0.749}, "volume_above_measured_percent": 0.5, "magnetic_order": "ferromagnetic"}, {"method": "optB88-vdW", "program": "VASP 6.6.1", "values": {"formation energy": -0.762}, "volume_above_measured_percent": 2.9, "magnetic_order": "ferromagnetic"}, {"method": "PBE+D3", "program": "our DFT code", "values": {"formation energy": -0.726}, "volume_above_measured_percent": -2.1, "magnetic_order": "ferromagnetic", "vCPU_hours": 1.6, "longest_run": "Our DFT code, PBE+D3 single point (13 atoms, 5×5×5 k-mesh, spin-polarised, light settings): 76 s on 4 vCPUs (Intel Xeon)"}, {"method": "rev-vdW-DF2", "program": "VASP 6.6.1", "values": {"formation energy": -0.746}, "volume_above_measured_percent": 0.7, "magnetic_order": "ferromagnetic"}, {"method": "revPBE+D3", "program": "our DFT code", "values": {"formation energy": -0.712}, "volume_above_measured_percent": -4.3, "magnetic_order": "ferromagnetic", "vCPU_hours": 1.7, "longest_run": "Our DFT code, revPBE+D3 relaxation (13 atoms, 6×6×6 k-mesh, spin-polarised, 7 steps): 2.2 min on 16 vCPUs (Intel Xeon)"}, {"method": "rVV10", "program": "VASP 6.6.1", "values": {"formation energy": -0.685}, "volume_above_measured_percent": 5.3, "magnetic_order": "ferromagnetic"}, {"method": "vdW-DF-cx", "program": "VASP 6.6.1", "values": {"formation energy": -0.749}, "volume_above_measured_percent": -1.2, "magnetic_order": "ferromagnetic"}, {"method": "vdW-DF2", "program": "VASP 6.6.1", "values": {"formation energy": -0.702}, "volume_above_measured_percent": 13.7, "magnetic_order": "ferromagnetic"}, {"method": "vdW-DF3-opt2", "program": "VASP 6.6.1", "values": {"formation energy": -0.746}, "volume_above_measured_percent": 0.1, "magnetic_order": "ferromagnetic"}], "meta-GGAs": [{"method": "LAK", "program": "VASP 6.6.1", "values": {"formation energy": -0.851}, "volume_above_measured_percent": 7.1, "magnetic_order": "ferromagnetic", "notes_on_the_results": {"notes": ["Its formation energy is from α-Ga (space group Cmce), bcc V (space group Im-3m, antiferromagnetic in LAK, unlike the real metal) and trigonal Se (space group P3_121)."]}}, {"method": "MS2", "program": "VASP 6.6.1", "notes": ["In our tests on magnetic metals, MS2's runs in VASP on one structure settled in states up to 0.17 eV per atom apart."], "values": {"formation energy": -0.835}, "volume_above_measured_percent": 0.6, "magnetic_order": "ferromagnetic"}, {"method": "revTPSS", "program": "VASP 6.6.1", "notes": ["In our tests this functional took one or more elements, which it isn't run on, to energies that seem too low by over 0.1 eV per atom. A compound could do the same."], "values": {"formation energy": -0.783}, "volume_above_measured_percent": -0.1, "magnetic_order": "ferromagnetic"}, {"method": "r²SCAN", "program": "our DFT code", "values": {"formation energy": -0.918, "cohesive energy": 4.13}, "volume_above_measured_percent": 2.0, "magnetic_order": "ferromagnetic", "vCPU_hours": 2.4, "longest_run": "Our DFT code, r²SCAN relaxation (26 atoms, 72 k-points, spin-polarised, 10 steps): 95 s on 16 vCPUs (AMD EPYC)"}, {"method": "r²SCAN", "program": "VASP 6.6.1", "values": {"formation energy": -0.921, "cohesive energy": 4.13}, "volume_above_measured_percent": 2.0, "magnetic_order": "ferromagnetic"}, {"method": "r²SCAN", "program": "ABINIT 10.8.3", "values": {"formation energy": -0.92}, "volume_above_measured_percent": 2.2, "magnetic_order": "ferromagnetic"}, {"method": "r²SCAN+D3", "program": "our DFT code", "values": {"formation energy": -0.916}, "volume_above_measured_percent": -0.3, "magnetic_order": "ferromagnetic", "vCPU_hours": 1.2, "longest_run": "Our DFT code, r²SCAN+D3 single point (13 atoms, 5×5×5 k-mesh, spin-polarised, light settings): 52 s on 4 vCPUs (AMD EPYC)"}, {"method": "r²SCAN+D4", "program": "our DFT code", "values": {"formation energy": -0.932}, "volume_above_measured_percent": 0.6, "magnetic_order": "ferromagnetic", "vCPU_hours": 2.4, "longest_run": "Our DFT code, r²SCAN+D4 relaxation (26 atoms, 72 k-points, spin-polarised, 10 steps): 1.8 min on 16 vCPUs (AMD EPYC)"}, {"method": "r²SCAN+rVV10", "program": "our DFT code", "values": {"formation energy": -0.927, "cohesive energy": 4.34}, "volume_above_measured_percent": 0.4, "magnetic_order": "ferromagnetic", "vCPU_hours": 1.4, "longest_run": "Our DFT code, r²SCAN+rVV10 single point (26 atoms, 216 k-points, spin-polarised): 43 s on 16 vCPUs (AMD EPYC)"}, {"method": "SCAN", "program": "VASP 6.6.1", "values": {"formation energy": -0.869}, "volume_above_measured_percent": 1.2, "magnetic_order": "ferromagnetic", "notes_on_the_results": {"notes": ["Its formation energy is from α-Ga (space group Cmce), bcc V (space group Im-3m, ferromagnetic in SCAN, unlike the real metal) and trigonal Se (space group P3_121)."]}}], "hybrid functionals": [{"method": "HSE06", "program": "our DFT code", "values": {"formation energy": -1.037}, "volume_above_measured_percent": 5.7, "magnetic_order": "ferromagnetic", "vCPU_hours": 357, "longest_run": "Our DFT code, HSE06 relaxation (26 atoms, 16 k-points, spin-polarised, 17 steps): 6.8 h on 32 vCPUs (Intel Xeon)", "notes_on_the_results": {"notes": ["Its relaxed structure has space group C222_1.", "Its formation energy is from α-Ga (space group Cmce), bcc V (space group Im-3m, ferromagnetic in the lowest state that our search found in HSE06, unlike the real metal; the moments lower it by about 35 meV per atom) and trigonal Se (space group P3_121)."]}}, {"method": "HSE06+D3", "program": "our DFT code", "values": {"formation energy": -1.002}, "volume_above_measured_percent": -0.9, "magnetic_order": "ferromagnetic", "vCPU_hours": 187, "longest_run": "Our DFT code, HSE06+D3 relaxation (26 atoms, 16 k-points, spin-polarised, 11 steps): 3.2 h on 32 vCPUs (AMD EPYC)", "notes_on_the_results": {"notes": ["Its relaxed structure has space group C222_1.", "Its formation energy is from α-Ga (space group Cmce), bcc V (space group Im-3m, ferromagnetic in the lowest state that our search found in HSE06+D3, unlike the real metal; the moments lower it by about 35 meV per atom) and trigonal Se (space group P3_121)."]}}, {"method": "HSEsol", "program": "our DFT code", "values": {"formation energy": -1.034}, "volume_above_measured_percent": 1.5, "magnetic_order": "ferromagnetic", "vCPU_hours": 202, "longest_run": "Our DFT code, HSEsol relaxation (26 atoms, 16 k-points, spin-polarised, 13 steps): 2.6 h on 32 vCPUs (AMD EPYC)", "notes_on_the_results": {"notes": ["Its relaxed structure has space group C222_1.", "Its formation energy is from α-Ga (space group Cmce), bcc V (space group Im-3m, ferromagnetic in the lowest state that our search found in HSEsol, unlike the real metal) and trigonal Se (space group P3_121)."]}}, {"method": "r²SCAN0", "program": "our DFT code", "values": {"formation energy": -1.214}, "volume_above_measured_percent": 8.3, "magnetic_order": "ferromagnetic", "vCPU_hours": 332, "longest_run": "Our DFT code, r²SCAN0 relaxation (26 atoms, 16 k-points, spin-polarised, 20 steps): 7.9 h on 32 vCPUs (AMD EPYC)", "notes_on_the_results": {"notes": ["Its relaxed structure has space group C2.", "Its formation energy is from α-Ga (space group Cmce), bcc V (space group Im-3m, ferromagnetic in the lowest state that our search found in r²SCAN0, unlike the real metal) and trigonal Se (space group P3_121)."]}}]}, "without_a_value": [{"methods": ["PBE+U in our DFT code"], "why": "It ran, and gave no value of this that we count."}, {"methods": ["r²SCAN-L in VASP"], "why": "It gave no result. The electrons settled in another state when the bands were calculated."}]}